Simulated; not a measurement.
{"formula": "Y2Mg3Cu", "space_group": "R-3m", "property": "orbital make-up of the electronic states", "method": {"name": "r²SCAN, with Löwdin's projections of the states", "program": "our DFT code", "known_error": "In our tests on 61 crystals, our DFT code and VASP agreed within 0.05 eV on a centre and 1 point on a share nine times in ten, but another choice of orbitals often changes a share by 10 to 60% of itself, and typically moves a centre by 0.1 eV, or by 0.3 for an early metal's d and 0.7 for a metal's p."}, "notes": ["Our DFT code projects the states on free atoms' orbitals, made orthogonal by Löwdin's method, and our own script averages over energy, so counts and shares are approximate.", "A shell's centre is the mean energy of the middle 80% of its filled states, over all its element's atoms, and its marks are the means around their 10% and 90% points. Its count includes its share of the bonds, so a formally empty shell has one too.", "Energies are from the Fermi level, and states are counted down to −12 eV, or −17 for Y 4d. A shell may have gaps between its marks, so its centre is a mean and needn't be a level. Weight in a distant band can pull a mark far out, and the centre too.", "Densities of states are of both spins, and are converged to about 5%, except beside narrow peaks and in dips. Those at the Fermi level are averaged over about 0.1 eV, so beside a steep edge they take in its tail.", "The rest of the states lies in shells that aren't named, such as most elements' outer s, or in no orbital, as between the atoms. Most metals' empty p shells aren't projected on, so their neighbours' counts and shares take in part of that weight.", "The d shell of Y is wide enough to take in part of the neighbours' states, so its weight in the filled states and at the Fermi level can be too high."], "values": {"filled_shells": {"Y 4d": {"electrons_per_atom": 2.4, "centre_eV": -1.29, "lower_mark_eV": -3.5, "upper_mark_eV": -0.2}, "Cu 3d": {"electrons_per_atom": 9.8, "centre_eV": -2.74, "lower_mark_eV": -3.0, "upper_mark_eV": -2.3}}, "states_at_the_fermi_level_per_eV_per_atom": 0.62, "mean_states_per_eV_per_atom_in_ranges_from_the_fermi_level": {"−1.5 to 0 eV": 0.64, "−0.3 to 0 eV": 0.72, "0 to 0.3 eV": 0.89, "0 to 1.5 eV": 0.78}, "shares_at_the_fermi_level_percent": {"Y 4d": 62, "Cu 3d": 2, "the rest": 36}, "states_at_the_fermi_level_per_eV_per_atom_of_its_element": {"Y 4d": 1.15, "Cu 3d": 0.069}}, "structure": {"cell": {"a": 5.857, "c": 14.091}, "sites": [["Y", "6c", 0, 0, 0.3736], ["Mg", "9d", 0.5, 0, 0.5], ["Cu", "3a", 0, 0, 0]], "relaxed_in": "r²SCAN", "starting_structure": "a calculated one from the Alexandria database"}, "ground_state": {"method": "r²SCAN", "program": "our DFT code", "energy_above_hull_meV_per_atom": 80, "magnetic_order": "none"}, "notes_on_the_results": {"notes": ["Within 1.5 eV of the Fermi level the density of states, per eV and atom and averaged over about 0.1 eV, is highest (1.38) at +0.35 eV. It stays above half of that from +0.08 to +0.97 eV. Within 1.5 eV of the Fermi level it is lowest (0.12) at the upper end of that range."]}, "run_times": {"this_property": ["Our DFT code, r²SCAN single point with density of states (6 atoms, 8×8×8 k-mesh, 14×14×14 k-mesh for the density of states): 14 s on 16 vCPUs (AMD EPYC)."]}}